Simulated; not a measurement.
{"formula": "MgHgCd2Se4", "space_group": "I-42m", "property": "point defect", "of": {"defect": "interstitial H"}, "method": {"name": "HSE06 supercell at one k-point, with the atoms held where r²SCAN+rVV10 left them after a search in PBEsol, and corrected for its size", "program": "VASP 6.6.1, with our DFT code for the band gap and the permittivities, and pydefect 0.10.1 for the correction", "known_error": "Hydrogen's levels were 0.09 eV from measured ones on average in eight semiconductors."}, "notes": ["Charges from +1 to −1 were calculated, in a supercell of 48 atoms whose images lie 11.3 Å apart. There, at one k-point, VASP relaxed ten defect structures with PBEsol, and then, with r²SCAN+rVV10, the best at each charge that the defect held. A relaxation stops, often at its first step in the second functional, once it is predicted to gain under 4 meV more in the first or 8 meV in the second, and that gain is counted. One that runs out of steps may have up to 50 meV left. The size correction (after Kumagai and Oba) uses a static permittivity of 10.7 to 11.7 by axis.", "Only a few of its possible places were calculated, so a lower one may have been missed. Only the nearest neighbours are listed, so longer bonds may be left out.", "A shallow level's depth isn't the hybrid's own, since the model takes its mass and permittivity from the study in r²SCAN.", "The remaining notes are on the crystal's structure and ground state.", "Without spin–orbit coupling, a narrow gap in r²SCAN+rVV10 of a compound of Sb, Te, Hg or Tl can be too wide as well as too narrow.", "With spin–orbit coupling a gap in r²SCAN+rVV10 is usually too narrow, so it needn't be nearer the real one than the gap without."], "values": {"host_band_gap_eV": 1.61, "stable_charges": [1, 0], "transition_levels": [{"charges": "+1/0", "above_valence_band_eV": 1.59, "below_conduction_band_eV": 0.01, "kind": "shallow donor"}]}, "structure": {"cell": {"a": 6.058, "c": 12.169}, "sites": [["Mg", "2a", 0, 0, 0], ["Hg", "2b", 0, 0, 0.5], ["Cd", "4d", 0, 0.5, 0.25], ["Se", "8i", 0.2423, 0.2423, 0.1232]], "relaxed_in": "r²SCAN+rVV10", "starting_structure": "a calculated one from the Alexandria database"}, "ground_state": {"method": "r²SCAN+rVV10", "program": "our DFT code", "energy_above_hull_meV_per_atom": 18, "magnetic_order": "none"}, "notes_on_the_results": {"notes": ["VASP then ran HSE06 on three of the defect's structures and on the perfect cell, with the atoms held. Those are the states that were stable in r²SCAN or might become so, and the hybrid hasn't tested any other charge. The valence-band top is the perfect cell's highest level, moved by r²SCAN's step from its k-point to the true top, and the gap of 1.6 eV is HSE06's by our DFT code. These values leave out spin–orbit coupling, which narrows the ground state's gap by 0.10 eV.", "As the Fermi level rises through the gap, the defect's charge goes from +1 to 0. (+1/0) is shallow: no deeper state of its electron was found, and a hydrogen-like model with a calculated band mass of 0.13 free-electron masses binds it by roughly 0.014 eV. No negative state was found to be stable in the gap (though the crossing (+1/−1) lies only 0.25 eV inside the conduction band).", "Counting from the valence-band top, the study from r²SCAN+rVV10's energies, in the same gap, has (+1/0) shallow, about 0.014 eV from its own band's edge by a hydrogen-like model.", "At a charge of +1, it has 1 Se at 1.49 Å, and one Hg atom has moved 0.7 Å away from it."]}, "run_times": {"this_property": ["Our DFT code, r²SCAN single point, 2 runs (8 atoms): 10 s (75 k-points) and 16 s (200 k-points) on 4 vCPUs (Intel Xeon).", "Our DFT code, r²SCAN single point with band energies, 3 runs (8 atoms, 75 k-points): from 11 s (bands at 3 k-points) to 28 s (bands at 49 k-points) on 4 vCPUs (Intel Xeon), summing to 54 s.", "Our DFT code, HSE06 single point (8 atoms, 75 k-points): 32 s on 16 vCPUs (Intel Xeon).", "Our DFT code, r²SCAN DFPT Γ-point phonons, permittivity and Born charges with their ground state (8 atoms, 5×5×5 k-mesh, 10×10×10 k-mesh for the field's response in a reduced basis): 21 min on 16 vCPUs (Intel Xeon).", "pydefect, finite-size charge corrections, 16 runs: 2 to 3 s each on 4 vCPUs (AMD EPYC), summing to 37 s.", "Its runs, timed or not, include those on the perfect crystal, and the semilocal search for the defect's structures."]}}